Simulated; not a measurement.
{"material": "monolayer ZrS₂ on As(01-12)", "family": "contacts to monolayer semiconductors", "design": {"channel": "ZrS2", "contact": "As", "face": "(01-12)"}, "system": "monolayer ZrS₂ on As(01-12)", "channel": "ZrS₂", "contact": "As", "contact_structure": "arsenic type", "contact_face": "(01-12)", "method": "One unstrained sheet on a slab of the contact, relaxed in r²SCAN+rVV10 by our DFT code, with 0.1 eV of Gaussian smearing, from a structure that the learned potential PET-MAD had chosen and relaxed. The Fermi level and the electrostatic potential are from r²SCAN+rVV10 single points in our DFT code. The work of separation is from r²SCAN+rVV10 single points on the whole and its two parts, in our DFT code. The free sheet's HSE06 band edges, from our DFT code, with corrections for spin–orbit coupling and the k-mesh from r²SCAN+rVV10 in VASP 6.6.1 (our patched build), are placed by the electrostatic potential at the sheet's innermost atoms. The values are the cells' weighted mean. The sheet can shift the work function even of this contact's underside, so that is taken from a single point on each bare slab, with the contact's atoms left in place, in r²SCAN+rVV10 in our DFT code. The change in the vacuum level is counted from that bare underside too, so it includes any change that the sheet makes by moving the contact's top atoms.", "check_against_measurements": {"summary": "Against published spectra of 18 monolayers on clean conductors (such as those of Bruix et al.), hole barriers were 0.20 eV off (root mean square, and 0.64 at worst), and the change from one channel to another 0.13 eV off, while three monolayer transistors' electron barriers (Xing et al. and Liu et al.) were 0.16 to 0.63 eV under the calculated ones. The change from one contact to another is much less sure: in those spectra it was 0.23 eV off, no better than predicting no change (0.20), and in devices, mostly of thicker flakes that were calculated as one sheet, it was 0.34 eV off against 0.42, a gain that rests on one laboratory's series, with only 5 of 14 large calculated changes measured at half their size or more. One more measured contact gave no result, as its relaxation didn't settle. A later comparison, with one spectrum each of MoSSe, WSSe, PtTe₂, phosphorene, arsenene and PbI₂ (such as that of Sakano et al.), was worse: their hole barriers were 0.38 eV off (0.73 for phosphorene), and a change of channel 0.41 eV, against 0.73 for predicting none. Beyond those, only the dichalcogenides of Mo and W, PtSe₂, InSe and GaSe were compared. The other properties, the metallic compounds and most of the other contacts weren't.", "properties": {"electron barrier": {"bar": "missed, with an error of 0.23 eV in a change of contact in spectra, against 0.20 for predicting no change, though it met the bar in devices and, over all the spectra, for a change of channel", "least_change_taken_as_resolved": "0.45 eV"}, "hole barrier": {"bar": "missed, with an error of 0.23 eV in a change of contact in spectra, against 0.20 for predicting no change, though it met the bar in devices and, over all the spectra, for a change of channel", "least_change_taken_as_resolved": "0.45 eV"}}, "failed": {"a barrier's change between two contacts, against spectra": "an error in a change of 0.23 eV, against a bar of 0.40 and 0.20 for predicting no change, though it beat that against devices"}}, "limits": "This is an ideal, clean and static contact to an undoped sheet, unlike a metal that is evaporated straight onto one. The free sheet's edges are moved rigidly, which leaves out the contact's screening of the gap and the mixing of their states. Barriers read from transistors can be far lower. Only pure Fe, Co and Ni have spin, and no charge density wave is looked for, though a contact's free top layer can relax into one. A thin slab's work function and the change in its vacuum level swing with its thickness, and the sheet can settle differently on each slab. Here the two slabs' changes are 0.22 eV apart (4.8% of the work function).", "definitions": "The electron barrier is the sheet's conduction edge less the Fermi level, and the hole barrier the Fermi level less its valence edge. The spacing is between the two facing planes of atoms. The work of separation parts the two without letting either relax.", "free_sheet": {"structure": "1T", "lattice_A": [3.678, 3.678], "ionisation_energy_eV": 7.059, "electron_affinity_eV": 5.073}, "values": {"electron_barrier_eV": 0.262, "hole_barrier_eV": 1.724, "work_function_of_slab_underside_eV": 4.55, "vacuum_level_change_on_adding_sheet_eV": 0.74, "rigid_work_of_separation_J_per_m2": 0.35, "spacing_between_outer_planes_A": 3.205}, "cells": [{"contact_thickness": "8 planes", "contact_strains": [0.0123, -0.0215], "area_A2": 46.86, "weight": 0.5, "values": {"electron_barrier_eV": 0.25, "hole_barrier_eV": 1.736, "work_function_of_slab_underside_eV": 4.426, "vacuum_level_change_on_adding_sheet_eV": 0.849, "rigid_work_of_separation_J_per_m2": 0.351, "spacing_between_outer_planes_A": 3.2}, "largest_force_eV_per_A": 0.011, "structure_from_learned_potential": {"cell_A": [[3.678, 0.0, 0.0], [-0.0, 12.741, 0.0], [0.0, 0.0, 28.343]], "symbols": ["Zr", "S", "S", "Zr", "S", "S", "Zr", "S", "S", "Zr", "S", "S", "As", "As", "As", "As", "As", "As", "As", "As", "As", "As", "As", "As", "As", "As", "As", "As", "As", "As", "As", "As", "As", "As", "As", "As"], "positions_A": [[0.103, 0.148, 19.912], [0.104, 2.274, 21.343], [1.943, 1.208, 18.453], [1.943, 3.324, 19.914], [1.944, 5.465, 21.326], [3.784, 4.387, 18.454], [0.105, 6.521, 19.901], [0.103, 8.649, 21.32], [1.944, 7.588, 18.442], [1.942, 9.716, 19.898], [1.942, 11.827, 21.339], [3.781, 10.779, 18.438], [-0.002, 8.87, 15.259], [-0.002, 4.677, 15.247], [0.0, 0.403, 15.253], [1.838, 3.012, 15.253], [1.84, 11.491, 15.252], [1.839, 7.208, 15.245], [1.839, 6.79, 12.808], [1.839, 2.543, 12.808], [1.839, 11.037, 12.808], [0.0, 0.871, 12.802], [0.0, 9.365, 12.802], [0.0, 5.118, 12.802], [3.678, 5.085, 9.514], [3.678, 0.838, 9.514], [3.678, 9.332, 9.514], [1.839, 11.908, 9.489], [1.839, 7.661, 9.489], [1.839, 3.413, 9.489], [1.839, 3.38, 7.074], [1.839, 11.875, 7.074], [1.839, 7.628, 7.074], [3.678, 10.203, 7.0], [3.678, 5.956, 7.0], [3.678, 1.709, 7.0]]}, "structure_after_dft": {"cell_A": [[3.678, 0.0, 0.0], [-0.0, 12.741, 0.0], [0.0, 0.0, 28.343]], "symbols": ["Zr", "S", "S", "Zr", "S", "S", "Zr", "S", "S", "Zr", "S", "S", "As", "As", "As", "As", "As", "As", "As", "As", "As", "As", "As", "As", "As", "As", "As", "As", "As", "As", "As", "As", "As", "As", "As", "As"], "positions_A": [[0.092, 0.14, 19.871], [0.092, 2.252, 21.319], [1.93, 1.204, 18.415], [1.931, 3.321, 19.887], [1.931, 5.429, 21.347], [3.77, 4.402, 18.443], [0.093, 6.516, 19.931], [0.091, 8.648, 21.34], [1.932, 7.565, 18.468], [1.93, 9.705, 19.894], [1.93, 11.827, 21.317], [3.768, 10.751, 18.422], [-0.0, 8.866, 15.144], [-0.0, 4.638, 15.134], [0.002, 0.385, 15.142], [1.839, 3.0, 15.238], [1.841, 11.492, 15.243], [1.838, 7.227, 15.229], [1.839, 6.79, 12.791], [1.839, 2.543, 12.791], [1.839, 11.037, 12.791], [0.0, 0.871, 12.671], [0.0, 9.365, 12.671], [0.0, 5.118, 12.671], [3.678, 5.085, 9.575], [3.678, 0.838, 9.575], [3.678, 9.332, 9.575], [1.839, 11.908, 9.644], [1.839, 7.661, 9.644], [1.839, 3.413, 9.644], [1.839, 3.38, 7.207], [1.839, 11.875, 7.207], [1.839, 7.628, 7.207], [3.678, 10.203, 7.013], [3.678, 5.956, 7.013], [3.678, 1.709, 7.013]]}}, {"contact_thickness": "10 planes", "contact_strains": [0.0123, -0.0215], "area_A2": 46.86, "weight": 0.5, "values": {"electron_barrier_eV": 0.274, "hole_barrier_eV": 1.713, "work_function_of_slab_underside_eV": 4.673, "vacuum_level_change_on_adding_sheet_eV": 0.63, "rigid_work_of_separation_J_per_m2": 0.348, "spacing_between_outer_planes_A": 3.21}, "largest_force_eV_per_A": 0.015, "structure_from_learned_potential": {"cell_A": [[3.678, 0.0, 0.0], [-0.0, 12.741, 0.0], [0.0, 0.0, 31.245]], "symbols": ["Zr", "S", "S", "Zr", "S", "S", "Zr", "S", "S", "Zr", "S", "S", "As", "As", "As", "As", "As", "As", "As", "As", "As", "As", "As", "As", "As", "As", "As", "As", "As", "As", "As", "As", "As", "As", "As", "As", "As", "As", "As", "As", "As", "As"], "positions_A": [[1.735, 5.386, 22.81], [1.736, 7.505, 24.238], [3.576, 6.441, 21.347], [3.574, 8.561, 22.807], [3.573, 10.684, 24.245], [5.415, 9.628, 21.352], [1.733, 11.74, 22.819], [1.733, 13.874, 24.243], [3.572, 12.811, 21.364], [3.571, 14.935, 22.821], [3.574, 17.065, 24.238], [5.413, 15.996, 21.361], [-0.005, 8.864, 18.16], [0.001, 4.604, 18.168], [0.003, 0.396, 18.135], [1.842, 2.968, 18.106], [1.843, 11.493, 18.105], [1.836, 7.233, 18.108], [1.839, 6.79, 15.623], [1.839, 2.543, 15.623], [1.839, 11.037, 15.623], [0.0, 0.871, 15.622], [0.0, 9.365, 15.622], [0.0, 5.118, 15.622], [3.678, 5.085, 12.638], [3.678, 0.838, 12.638], [3.678, 9.332, 12.638], [1.839, 11.908, 12.492], [1.839, 7.661, 12.492], [1.839, 3.413, 12.492], [1.839, 3.38, 9.845], [1.839, 11.875, 9.845], [1.839, 7.628, 9.845], [3.678, 10.203, 9.793], [3.678, 5.956, 9.793], [3.678, 1.709, 9.793], [0.0, 1.676, 7.227], [0.0, 10.17, 7.227], [0.0, 5.923, 7.227], [1.839, 8.499, 7.0], [1.839, 4.251, 7.0], [1.839, 0.004, 7.0]]}, "structure_after_dft": {"cell_A": [[3.678, 0.0, 0.0], [-0.0, 12.741, 0.0], [0.0, 0.0, 31.245]], "symbols": ["Zr", "S", "S", "Zr", "S", "S", "Zr", "S", "S", "Zr", "S", "S", "As", "As", "As", "As", "As", "As", "As", "As", "As", "As", "As", "As", "As", "As", "As", "As", "As", "As", "As", "As", "As", "As", "As", "As", "As", "As", "As", "As", "As", "As"], "positions_A": [[1.744, 5.385, 22.72], [1.744, 7.505, 24.154], [3.583, 6.439, 21.256], [3.582, 8.565, 22.716], [3.582, 10.668, 24.18], [5.422, 9.64, 21.268], [1.743, 11.745, 22.752], [1.742, 13.869, 24.191], [3.582, 12.814, 21.304], [3.581, 14.938, 22.765], [3.582, 17.076, 24.17], [5.42, 15.985, 21.295], [-0.002, 8.86, 18.074], [-0.0, 4.606, 18.077], [0.0, 0.373, 18.061], [1.839, 2.978, 17.999], [1.839, 11.483, 18.007], [1.837, 7.235, 18.01], [1.839, 6.79, 15.536], [1.839, 2.543, 15.536], [1.839, 11.037, 15.536], [0.0, 0.871, 15.534], [0.0, 9.365, 15.534], [0.0, 5.118, 15.534], [3.678, 5.085, 12.75], [3.678, 0.838, 12.75], [3.678, 9.332, 12.75], [1.839, 11.908, 12.55], [1.839, 7.661, 12.55], [1.839, 3.413, 12.55], [1.839, 3.38, 9.888], [1.839, 11.875, 9.888], [1.839, 7.628, 9.888], [3.678, 10.203, 9.859], [3.678, 5.956, 9.859], [3.678, 1.709, 9.859], [0.0, 1.676, 7.38], [0.0, 10.17, 7.38], [0.0, 5.923, 7.38], [1.839, 8.499, 7.196], [1.839, 4.251, 7.196], [1.839, 0.004, 7.196]]}}], "notes_on_the_results": {"notes": ["in the first cell, the slab no longer has its crystal's structure, since two of its planes that were built 0.27 Å apart have changed places, and lie 0.10 Å apart", "in the second cell, the slab no longer has its crystal's structure, since two of its planes that were built 0.27 Å apart are now nearly level (0.00 Å apart)", "in the slab's own method the sheet's conduction edge lies at +0.07 eV from the Fermi level, so with 0.1 eV of smearing electrons enter that band and hold the Fermi level there; the electron barrier uses HSE06's edge with its spin–orbit shift, which lies at +0.19 eV from that one"]}, "run_times": ["starting structure from the learned potential PET-MAD, 2 runs (36 to 42 atoms): 18 to 26 s each on 16 vCPUs (AMD EPYC).", "r²SCAN+rVV10 relaxation in our DFT code, 2 runs (36 to 42 atoms): 247 to 304 s each on 16 vCPUs (AMD EPYC).", "r²SCAN+rVV10 single point in our DFT code, 2 runs (36 to 42 atoms): 80 to 86 s each on 16 vCPUs (AMD EPYC).", "r²SCAN+rVV10 single points on the whole and its two parts in our DFT code, 2 runs (36 to 42 atoms): 86 to 99 s each on 16 vCPUs (AMD EPYC).", "single point in r²SCAN+rVV10, in our DFT code, 2 runs (24 to 30 atoms): 40 to 104 s each on 8 vCPUs (Intel Xeon)."]}